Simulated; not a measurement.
{"formula": "Sr2PtAg", "space_group": "P2_1/m", "property": "Bader charges", "method": {"name": "r²SCAN, with Bader's analysis of the density", "program": "our DFT code", "known_error": "In our tests on over 100 crystals, our DFT code's and VASP's mean charges of an element differed by 0.01 e in the median, and by about 0.3 e at most, in perchlorates, where our DFT code's match a calculation with all the electrons."}, "notes": ["A Bader charge is not an oxidation state: in a salt it's usually smaller, and in an alloy it also counts how the atoms share the space.", "Our own script averages the atoms' charges, and gives any maximum of the density on a bond between two like atoms of a non-metal or metalloid to those atoms.", "Electrons between the atoms, as in an electride, count as an atom's unless the density has a maximum there.", "The values leave out spin–orbit coupling."], "structure": {"cell": {"a": 6.189, "b": 4.585, "c": 8.604, "beta": 110.8}, "sites": [["Sr", "2e", 0.2132, 0.25, 0.4382], ["Sr", "2e", 0.2314, 0.25, 0.9221], ["Pt", "2e", 0.6394, 0.25, 0.2856], ["Ag", "2e", 0.6505, 0.25, 0.7838]], "relaxed_in": "r²SCAN", "starting_structure": "a calculated one from the Open Quantum Materials Database"}, "values": {"mean_charges_e": {"Sr": 1.33, "Pt": -1.72, "Ag": -0.94}, "mean_basin_volumes_Å3": {"Sr": 21.1, "Pt": 38.2, "Ag": 33.8}}, "ground_state": {"method": "r²SCAN", "program": "our DFT code", "energy_above_hull_meV_per_atom": 0, "magnetic_order": "none"}, "run_times": {"this_property": ["Our DFT code, r²SCAN single point with Bader charges (8 atoms, 378 k-points): 12 s on 16 vCPUs (AMD EPYC)."]}}